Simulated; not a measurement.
{"formula": "Tl3AsO4", "space_group": "P6_3", "property": "surface energy and band edges", "of": {"face": "(1 1 -2 0)", "termination": "Tl, with TlO at 0.84 Å beneath it as cut"}, "method": {"name": "r²SCAN on a slab, with HSE06 for the band edges that are marked so", "program": "dft", "known_error": "In our tests on ten faces, ionisation energies were on average 0.4 eV off in HSE06 and 0.8 in r²SCAN, and up to 1.1 and 1.7 too low (MgO), and seven faces' affinities 0.3 and 0.4 eV off on average, and up to 0.9 and 1.2; the surface energy is untested."}, "notes": ["The cut isn't flat, but goes round some atoms.", "The cut breaks 5.1 Tl–O (2.55 Å) bonds per nm², for the two new faces together.", "The slab is bare and stoichiometric. A learned potential (PET-OMat) chose its cut and starting positions, from which r²SCAN relaxed it, with its middle held. A reconstruction may have been missed.", "The remaining notes are on the crystal's structure and ground state.", "The gap in r²SCAN is typically 20 to 30% too narrow, by our tests."], "values": {"surface_energy_J_per_m2": 0.18, "ionisation_energy_eV": 5.52, "electron_affinity_eV": 2.64, "ionisation_energy_hse06_eV": 5.8, "electron_affinity_hse06_eV": 2.42, "gap_at_face_eV": 2.88, "tensile_surface_stress_averaged_over_directions_N_per_m": 0.1, "outer_atoms_move_out_from_slab_middle_A": {"Tl": -0.11}}, "structure": {"cell": {"a": 8.737, "c": 5.206}, "sites": [["Tl", "6c", 0.089, 0.3623, 0], ["As", "2b", "1/3", "2/3", 0.4849], ["O", "2b", "1/3", "2/3", 0.1552], ["O", "6c", 0.1249, 0.5253, 0.5853]], "relaxed_in": "r²SCAN", "starting_structure": "a calculated one from the Materials Project", "slab": {"atoms": 80, "thickness_A": 21.8, "surface_cell": {"a": 5.21, "b": 15.13, "gamma": 90.0}}}, "ground_state": {"method": "r²SCAN", "program": "dft", "energy_above_hull_meV_per_atom": 0, "magnetic_order": "none"}, "notes_on_the_results": {"notes": ["The values leave out spin–orbit coupling, which takes the crystal's gap from 2.88 to 2.80 eV, and can move both band edges."]}, "run_times": {"this_property": ["The learned potential PET-OMat, first guess at the structure, which DFT may not use (16 atoms): 9 s on 4 vCPUs (AMD EPYC).", "The learned potential PET-OMat, screening and relaxations of candidate slabs, 4 runs: from 2.4 min (at most 128 atoms, 1 face) to 14 min (at most 128 atoms, 13 faces) on 16 vCPUs, summing to 24 min.", "r²SCAN relaxation in a fixed cell, 6 runs (cell with vacuum): from 29 s (48 atoms, 8 k-points, 5 steps) to 2.5 min (80 atoms, 4 k-points, 11 steps) on 16 vCPUs (AMD EPYC), summing to 7.8 min.", "r²SCAN single point, 7 runs (cell with vacuum): from 17 s (32 atoms, 12 k-points) to 85 s (128 atoms, 4 k-points) on 16 vCPUs (AMD EPYC), summing to 5.1 min.", "r²SCAN single point, 5 runs: from 12 s (16 atoms, 48 k-points) to 40 s (48 atoms, 3 k-points, cell with vacuum) on 4 vCPUs (AMD EPYC), summing to 2.0 min.", "r²SCAN single point with band energies, 3 runs (cell with vacuum): from 57 s (48 atoms, 12 k-points, bands at 22 k-points) to 4.7 min (128 atoms, 4 k-points, bands at 13 k-points) on 16 vCPUs (AMD EPYC), summing to 7.7 min.", "r²SCAN single point with band energies, 2 runs (16 atoms, bands at 1 k-point): 9 s (45 k-points) and 10 s (36 k-points) on 4 vCPUs (AMD EPYC).", "HSE06 single point with band energies (16 atoms, 45 k-points, bands at 2 k-points): 46 s on 16 vCPUs (AMD EPYC).", "HSE06 single point, 3 runs (cell with vacuum): from 56 s (32 atoms, 6 k-points) to 5.4 min (80 atoms, 3 k-points) on 16 vCPUs (AMD EPYC), summing to 7.6 min.", "Together these used 14 vCPU-hours.", "These runs were for 3 cuts of its faces together."]}}